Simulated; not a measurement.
{"material": "amorphous Hf₀.₆Sm₀.₄O₁.₈ on GaN", "family": "amorphous insulators on GaN and silicon carbide", "design": {"channel": "GaN", "host": "Hf", "guest": "Sm", "share": 0.4, "nitrogen": 0}, "what": "one cell of amorphous Hf₀.₆Sm₀.₄O₁.₈", "formula": "Hf21Sm14O63", "method": "Quenched from the melt with the learned potential PET-MAD, which also gave the vibrations, and relaxed with its cell in r²SCAN (our DFT code). The gap with vibrations is from one snapshot, so its difference from the gap at rest is noisy. A gap is at Γ. It passes over one filled level for every 20 anions, and up to as many empty ones that are spread over fewer than ten atoms. The optical permittivity is from r²SCAN in VASP.", "check_against_measurements": {"summary": "Barriers for holes were compared with 18 photoemission values from three groups, mostly of simple oxides on GaN. A change of insulator within one group's values was 0.63 eV off, against 1.03 eV for predicting no change, but among the metal oxides alone it was hardly better than predicting no change. Barriers for electrons failed the same check (1.6 eV off, no better than no change), and oxynitrides, the interface's own dipole and the other properties are unchecked.", "properties": {"barrier for holes": {"bar": "missed, with an error in a change of 0.63 eV, where 0.5 was allowed and predicting no change gives 1.03", "least_change_taken_as_resolved": "0.65 eV"}}, "failed": {"barrier for electrons": "an error in a change of 1.63 eV, against a bar of 0.50 and 1.60 for predicting no change"}}, "caveats": ["The learned potential treated Sm as Y. DFT has Sm with its 4f shell in the core, so the edges leave out any 4f levels.", "The hybrid's gaps of these glasses can miss those of real films by about 2 eV either way. Silica's is 9.9 eV against a measured 8.9 (Afanas'ev and Stesmans, 2000), and MgO's barriers on GaN are 2.3 eV for holes and 0.1 for electrons, against a measured 1.2 and 2.8 (Supardan and colleagues, 2019)."], "caution": "Some of these results are doubtful; see the notes after them.", "quench_ps": 14.4, "partly_crystallised": false, "density_g_cm3": 8.42, "optical_permittivity_zz": 4.026, "gap_ev": {"r2scan": 4.586, "hse06": 5.612, "dielectric_dependent_pbe0": 6.34, "dielectric_dependent_pbe0_with_vibrations": 5.855}, "cations": {"Hf": {"anions_around": 6.286, "median_bond_angstrom": 2.107}, "Sm": {"anions_around": 7.071, "median_bond_angstrom": 2.391}}, "largest_force_left_ev_angstrom": 0.049, "structure_from_learned_potential": {"lattice_angstrom": [[11.024, 0.0, 0.0], [0.0, 11.024, 0.0], [0.0, 0.0, 11.024]], "sites_fractional": [["Hf", 0.7339, 0.4929, 0.8223], ["Hf", 0.5782, 0.8203, 0.4983], ["Hf", 0.9511, 0.6662, 0.9822], ["Sm", 0.1839, 0.496, 0.9466], ["Sm", 0.0468, 0.5439, 0.6921], ["O", 0.9374, 0.8699, 0.3229], ["O", 0.1365, 0.3316, 0.0402], ["Hf", 0.8032, 0.0063, 0.2694], ["O", 0.9086, 0.5981, 0.4194], ["O", 0.9552, 0.164, 0.9759], ["O", 0.466, 0.0212, 0.9223], ["O", 0.4354, 0.7826, 0.6349], ["O", 0.2056, 0.1303, 0.5725], ["Hf", 0.515, 0.4329, 0.0439], ["O", 0.4258, 0.9076, 0.4404], ["O", 0.3638, 0.6022, 0.5089], ["O", 0.9012, 0.0814, 0.4217], ["O", 0.4533, 0.2744, 0.9894], ["Sm", 0.3522, 0.5363, 0.3252], ["O", 0.7716, 0.0392, 0.9273], ["Sm", 0.4587, 0.5824, 0.6879], ["O", 0.5586, 0.5036, 0.8761], ["Hf", 0.1713, 0.7724, 0.1875], ["O", 0.9363, 0.3812, 0.2586], ["Sm", 0.619, 0.2917, 0.5828], ["O", 0.3779, 0.1506, 0.2883], ["Sm", 0.7719, 0.786, 0.7555], ["Hf", 0.4286, 0.7081, 0.0469], ["O", 0.9825, 0.5112, 0.8884], ["O", 0.4376, 0.0598, 0.6878], ["O", 0.8439, 0.5754, 0.6808], ["O", 0.5647, 0.0771, 0.1446], ["O", 0.1201, 0.6933, 0.3454], ["O", 0.913, 0.999, 0.6951], ["O", 0.0537, 0.8309, 0.0577], ["Sm", 0.703, 0.71, 0.1967], ["Hf", 0.475, 0.901, 0.765], ["O", 0.9074, 0.8252, 0.8913], ["O", 0.6495, 0.6805, 0.3898], ["O", 0.8765, 0.6232, 0.1522], ["Hf", 0.2142, 0.299, 0.6595], ["O", 0.773, 0.64, 0.9145], ["O", 0.0639, 0.3766, 0.573], ["O", 0.6208, 0.2263, 0.7733], ["Hf", 0.561, 0.2287, 0.2468], ["Hf", 0.7451, 0.5697, 0.5215], ["Sm", 0.8349, 0.1834, 0.8029], ["Hf", 0.9366, 0.9731, 0.0032], ["O", 0.1018, 0.6063, 0.1083], ["O", 0.7924, 0.1875, 0.6016], ["Hf", 0.0163, 0.5415, 0.2653], ["O", 0.7573, 0.3993, 0.4675], ["O", 0.6154, 0.8439, 0.8685], ["O", 0.3395, 0.6964, 0.2134], ["O", 0.6926, 0.9411, 0.402], ["O", 0.3943, 0.2968, 0.606], ["Sm", 0.8435, 0.2963, 0.1046], ["Sm", 0.2336, 0.275, 0.2122], ["O", 0.8369, 0.8138, 0.5612], ["O", 0.6401, 0.9334, 0.6413], ["O", 0.4339, 0.3784, 0.2286], ["O", 0.7931, 0.3489, 0.9079], ["O", 0.5379, 0.8397, 0.1182], ["O", 0.5656, 0.6025, 0.1182], ["Hf", 0.9815, 0.7641, 0.4662], ["Sm", 0.2681, 0.7889, 0.5278], ["Hf", 0.0674, 0.022, 0.3386], ["O", 0.1797, 0.4535, 0.2957], ["O", 0.0597, 0.1968, 0.7523], ["O", 0.2115, 0.929, 0.276], ["O", 0.275, 0.2258, 0.8226], ["O", 0.5672, 0.1925, 0.4236], ["O", 0.756, 0.1776, 0.2434], ["O", 0.6324, 0.6885, 0.6267], ["O", 0.1217, 0.6827, 0.8659], ["O", 0.9654, 0.044, 0.178], ["O", 0.098, 0.7018, 0.5937], ["Hf", 0.6279, 0.964, 0.01], ["Hf", 0.1998, 0.8359, 0.8896], ["Hf", 0.7937, 0.0083, 0.5573], ["Sm", 0.9307, 0.2893, 0.4429], ["O", 0.1042, 0.1951, 0.3415], ["O", 0.2886, 0.8447, 0.0524], ["O", 0.629, 0.4725, 0.6539], ["O", 0.0967, 0.9951, 0.8822], ["O", 0.2284, 0.4662, 0.749], ["O", 0.6542, 0.354, 0.1354], ["Hf", 0.0985, 0.0242, 0.6785], ["Hf", 0.1383, 0.18, 0.9403], ["O", 0.2338, 0.8997, 0.7177], ["Hf", 0.4572, 0.185, 0.8322], ["O", 0.3805, 0.7584, 0.8664], ["Sm", 0.3741, 0.9994, 0.1601], ["Sm", 0.3928, 0.1079, 0.4913], ["O", 0.2341, 0.1119, 0.077], ["O", 0.3585, 0.5371, 0.023], ["O", 0.7754, 0.8982, 0.1188], ["O", 0.0916, 0.9274, 0.5063]]}, "structure_after_r2scan": {"lattice_angstrom": [[10.846, 0.205, 0.151], [0.205, 11.565, -0.026], [0.151, -0.026, 10.793]], "sites_fractional": [["Hf", 0.7503, 0.5154, 0.8354], ["Hf", 0.5945, 0.8274, 0.4927], ["Hf", 0.9594, 0.6641, 0.9859], ["Sm", 0.1867, 0.472, 0.9526], ["Sm", 0.0555, 0.5489, 0.6804], ["O", 0.993, 0.8392, 0.3013], ["O", 0.0992, 0.3154, 0.0429], ["Hf", 0.7835, 0.0287, 0.2491], ["O", 0.9232, 0.6017, 0.4408], ["O", 0.9322, 0.1485, 0.9823], ["O", 0.4658, 0.0277, 0.9479], ["O", 0.4412, 0.8038, 0.6208], ["O", 0.2023, 0.1212, 0.5718], ["Hf", 0.5126, 0.4375, 0.052], ["O", 0.4439, 0.9099, 0.4152], ["O", 0.3761, 0.6104, 0.5128], ["O", 0.8943, 0.0676, 0.407], ["O", 0.4109, 0.3043, 0.9948], ["Sm", 0.3572, 0.5438, 0.3186], ["O", 0.7744, 0.0008, 0.8972], ["Sm", 0.4644, 0.6148, 0.7024], ["O", 0.5693, 0.5281, 0.901], ["Hf", 0.1552, 0.7744, 0.1994], ["O", 0.9418, 0.3928, 0.2672], ["Sm", 0.6003, 0.3111, 0.5937], ["O", 0.3984, 0.1471, 0.2757], ["Sm", 0.779, 0.8065, 0.7541], ["Hf", 0.4199, 0.7032, 0.05], ["O", 0.9688, 0.5143, 0.8929], ["O", 0.4257, 0.0687, 0.7065], ["O", 0.8466, 0.5948, 0.6887], ["O", 0.612, 0.0687, 0.1533], ["O", 0.1436, 0.6751, 0.3602], ["O", 0.9072, 0.0017, 0.6824], ["O", 0.0486, 0.8223, 0.0539], ["Sm", 0.7035, 0.7051, 0.1866], ["Hf", 0.4489, 0.9082, 0.7638], ["O", 0.9488, 0.8125, 0.8664], ["O", 0.6637, 0.6842, 0.3919], ["O", 0.8817, 0.6091, 0.1584], ["Hf", 0.2011, 0.2874, 0.6565], ["O", 0.7734, 0.6633, 0.9382], ["O", 0.0577, 0.3693, 0.5695], ["O", 0.5988, 0.2295, 0.7897], ["Hf", 0.5708, 0.2306, 0.2459], ["Hf", 0.7482, 0.5753, 0.5271], ["Sm", 0.82, 0.1799, 0.802], ["Hf", 0.9341, 0.96, 0.995], ["O", 0.1062, 0.612, 0.1172], ["O", 0.7778, 0.1895, 0.5938], ["Hf", 0.0239, 0.5414, 0.2772], ["O", 0.7474, 0.4124, 0.47], ["O", 0.5961, 0.8454, 0.8571], ["O", 0.3393, 0.7164, 0.2237], ["O", 0.6963, 0.9466, 0.3866], ["O", 0.3778, 0.2898, 0.5858], ["Sm", 0.8648, 0.3157, 0.0949], ["Sm", 0.242, 0.2707, 0.2076], ["O", 0.8295, 0.8279, 0.5438], ["O", 0.6312, 0.9472, 0.6323], ["O", 0.4448, 0.3729, 0.2379], ["O", 0.7972, 0.3583, 0.8894], ["O", 0.5383, 0.8301, 0.1063], ["O", 0.5459, 0.5931, 0.1501], ["Hf", 0.9893, 0.7679, 0.4701], ["Sm", 0.278, 0.7945, 0.4947], ["Hf", 0.065, 0.0175, 0.3321], ["O", 0.1859, 0.4483, 0.287], ["O", 0.0466, 0.1852, 0.7532], ["O", 0.2201, 0.922, 0.2882], ["O", 0.2597, 0.2199, 0.8276], ["O", 0.5782, 0.1971, 0.425], ["O", 0.7731, 0.2017, 0.2526], ["O", 0.6393, 0.7014, 0.6291], ["O", 0.1362, 0.6572, 0.871], ["O", 0.961, 0.0255, 0.174], ["O", 0.104, 0.7191, 0.6036], ["Hf", 0.6306, 0.9492, 0.0023], ["Hf", 0.1816, 0.8182, 0.8868], ["Hf", 0.7835, 0.0176, 0.5488], ["Sm", 0.9175, 0.2815, 0.4358], ["O", 0.1037, 0.1822, 0.3334], ["O", 0.2763, 0.8359, 0.0481], ["O", 0.6386, 0.4888, 0.6739], ["O", 0.0928, 0.9918, 0.8854], ["O", 0.2206, 0.4438, 0.7486], ["O", 0.654, 0.341, 0.1135], ["Hf", 0.0967, 0.0198, 0.6777], ["Hf", 0.1222, 0.1667, 0.9446], ["O", 0.2406, 0.9027, 0.7257], ["Hf", 0.4408, 0.1808, 0.8594], ["O", 0.3748, 0.7496, 0.8594], ["Sm", 0.3802, 0.9809, 0.169], ["Sm", 0.4023, 0.1043, 0.4902], ["O", 0.2325, 0.1054, 0.0747], ["O", 0.3498, 0.5432, 0.0407], ["O", 0.7811, 0.8936, 0.1106], ["O", 0.0867, 0.929, 0.5059]]}, "notes_on_the_results": {"known_limit": "Against 12 measured cases on GaN and SiC, ten of this method's conduction edges were within about 0.8 eV, as often high as low. MgO's was about 3 eV too low, and that of an oxide of Al and Ti 1.5 eV too high. So a change in the barrier for electrons between insulators was no better than predicting none. Where our DFT code holds a lanthanide's 4f shell in the core, it uses pslibrary's PAW files with an added f projector. That projector was set by agreement with VASP, so a repeat in VASP isn't wholly independent. "}, "run_times": ["r²SCAN and HSE06 on the channel's crystal in our DFT code (4 atoms): 11 s on 16 vCPUs (Intel Xeon).", "melt, quench and vibrations of the glass with PET-MAD, 6 runs (98 atoms): 1,818 to 1,900 s each on 4 vCPUs (AMD EPYC).", "r²SCAN relaxation of the glass in our DFT code, 6 runs (98 atoms): 141 to 737 s each on 16 vCPUs (AMD EPYC, Intel Xeon).", "levels of the glass in our DFT code, once with HSE06 and twice with dielectric-dependent PBE0, 6 runs (98 atoms): 332 to 904 s each on 16 vCPUs (AMD EPYC, Intel Xeon).", "melt and quench of the insulator on the channel with PET-MAD, 10 runs (275 atoms): 1,096 to 1,987 s each on 16 vCPUs (AMD EPYC).", "r²SCAN relaxation of the stack in our DFT code, 10 runs (365 atoms): 482 to 987 s each on 16 vCPUs (AMD EPYC, Intel Xeon)."]}